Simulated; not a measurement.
{"formula": "Ba4Ta2O9", "space_group": "P-3c1", "property": "electric field gradients and quadrupole couplings", "method": {"name": "r²SCAN", "program": "dft", "known_error": "In our tests on 74 crystals, 83 quadrupole couplings of various elements lay typically 10% from the measured ones, and within 25% four times in five, though small ones can be far off."}, "notes": ["The gradients are for atoms at rest. Vzz is the tensor's principal value of largest size. A coupling is the size of eQVzz/h, for the isotope's tabulated quadrupole moment Q (Stone, IAEA, INDC(NDS)-0833, 2021). A site's number counts its element's sites in the structure's order.", "Spin–orbit coupling is left out, which can move the gradients at and beside Ta. In our tests it moved some heavy elements' by next to nothing, and Bi's in Bi₂Se₃ by over half.", "The remaining notes are on the crystal's structure and ground state.", "In a wide-gap oxide of Ti, V, Nb, Ta, Mo or W, the gap in r²SCAN is typically 0 to 15% below the measured edge of absorption, by our tests."], "caution": "The crystal's structure or ground state is in some doubt; see the notes after the results.", "values": {"sites": {"Ba1": {"Vzz_1e21_V_per_m2": 8.11, "asymmetry": 0.0, "isotope": "137Ba", "quadrupole_coupling_size_MHz": 46.3, "highest_NQR_line_MHz": 23.1}, "Ba2": {"Vzz_1e21_V_per_m2": 19.3, "asymmetry": 0.0, "isotope": "137Ba", "quadrupole_coupling_size_MHz": 110, "highest_NQR_line_MHz": 55.1}, "Ta": {"Vzz_1e21_V_per_m2": 8.76, "asymmetry": 0.0, "isotope": "181Ta", "quadrupole_coupling_size_MHz": 671, "highest_NQR_line_MHz": 144}, "O1": {"Vzz_1e21_V_per_m2": -3.82, "asymmetry": 0.57, "Vzz_axis": "at 85° to its shortest bond (to Ta)", "isotope": "17O", "quadrupole_coupling_size_MHz": 2.37, "highest_NQR_line_MHz": 0.673}, "O2": {"Vzz_1e21_V_per_m2": -1.64, "asymmetry": 0.66, "Vzz_axis": "at 68° to its shortest bond (to Ta)", "isotope": "17O", "quadrupole_coupling_size_MHz": 1.01, "highest_NQR_line_MHz": 0.284}}}, "structure": {"cell": {"a": 6.198, "c": 15.593}, "sites": [["Ba", "4d", "1/3", "2/3", 0.0323], ["Ba", "4d", "1/3", "2/3", 0.2931], ["Ta", "4c", 0, 0, 0.1512], ["O", "6f", 0.2351, 0, 0.25], ["O", "12g", 0.0426, 0.2967, 0.9038]], "relaxed_in": "r²SCAN", "starting_structure": "a calculated one from the Materials Project"}, "ground_state": {"method": "r²SCAN", "program": "dft", "energy_above_hull_meV_per_atom": 85, "magnetic_order": "none"}, "notes_on_the_results": {"notes": ["By Löwdin's projections, O1's p orbital along the axis of Vzz holds 1.72 electrons, and the two across it 1.64 each on average; O2's p orbital along the axis of Vzz holds 1.68 electrons, and the two across it 1.64 each on average. These counts move charge from anions to cations, so they compare only between sites with like neighbours, and to about 0.03 electron. In our tests an imbalance of under 0.2 electron followed the gradient poorly.", "The remaining notes are on the crystal's structure and ground state.", "The crystal lies 85 meV per atom above another structure of this formula, one from the Materials Project in space group P6_3/m."]}, "run_times": {"this_property": ["r²SCAN single point with electric field gradients (30 atoms, 72 k-points): 22 s on 4 vCPUs (Intel Xeon).", "r²SCAN single point (30 atoms, 72 k-points): 38 s on 4 vCPUs (Intel Xeon).", "Together these used 4.0 vCPU-minutes."]}}